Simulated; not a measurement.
{"formula": "Fr3RbSe2", "space_group": "P-4m2", "property": "refractive index and optical absorption", "method": {"name": "r²SCAN+rVV10 by independent particles, moved to HSE06's gap, without excitons, local fields, phonons or spin–orbit coupling", "program": "dft", "known_error": "In our tests on 54 crystals with direct gaps over 1.2 eV, it missed the refractive index measured below the gap by 3% on average, while Abbe numbers were about a quarter too high, and absorption near the edge was often only half the measured."}, "notes": ["The onsets share the error of HSE06's gap. In our tests on 150 semiconductors to which it gave 1 to 4 eV, HSE06 missed the measured gap by 0.3 eV on average, and was up to about 1 eV too narrow in ionic ones.", "The remaining notes are on the crystal's structure and ground state.", "Nearly all the compounds of Fr from which the hull is built are copies of like elements' compounds, so a missing competing phase is likelier than usual.", "The gap in r²SCAN+rVV10 is typically 20 to 30% too narrow, by our tests."], "values": {"refractive_index_at_long_wavelengths": 1.94, "electronic_permittivity": 3.77, "refractive_index_at_589_nm": 2.07, "birefringence_at_long_wavelengths": 0.001, "birefringence_at_589_nm": 0.001, "abbe_number": null, "onset_of_direct_absorption_at_1_per_μm_eV": 2.79, "onset_above_band_gap_eV": 0.7, "onset_of_direct_absorption_at_10_per_μm_eV": 3.41, "direct_absorption_at_589_nm_per_μm": 0, "efficiency_of_an_ideal_solar_cell_0.5_μm_thick_by_direct_absorption_percent": 5.5}, "structure": {"cell": {"a": 5.935, "c": 8.386}, "sites": [["Fr", "1a", 0, 0, 0], ["Fr", "1b", 0.5, 0.5, 0], ["Fr", "1c", 0.5, 0.5, 0.5], ["Rb", "1d", 0, 0, 0.5], ["Se", "2g", 0, 0.5, 0.2583]], "relaxed_in": "r²SCAN+rVV10", "starting_structure": "a guess, made by putting other elements into another crystal's structure, with its cell estimated from like compounds, by learned potentials and a fit to DFT's volumes"}, "ground_state": {"method": "r²SCAN+rVV10", "program": "dft", "energy_above_hull_meV_per_atom": 30, "magnetic_order": "none"}, "notes_on_the_results": {"notes": ["Every transition is moved up by 0.58 eV, which makes the least direct gap 2.20 eV, as in HSE06. The band gap in HSE06 is 2.10 eV, and without phonons nothing is absorbed between the two.", "The transition across r²SCAN+rVV10's least direct gap, at Γ, is weak: its Kane energy 2|p|²/m is 0.02 eV, as a mean over polarisations (0.03 across c and 0.00 along c). That is summed over the 2 transitions within about 0.03 eV of the lowest. The first transition at that point whose mean Kane energy is 1 eV or more lies 0.59 eV higher.", "Direct absorption that is under 1 per μm, but can still matter in a thick piece, begins at the least direct gap of 2.20 eV.", "The polarisations' onsets lie close together: their spread, from where one reaches 1 per μm to where all do, is 0.01 eV.", "Up to 9 eV, the mean ε₂, smoothed by 0.1 eV, has peaks of 4.9 at 4.0 eV, 5.8 at 5.4 eV and 3.3 at 7.6 eV.", "The mean index rises by 0.1353 from 656 to 486 nm, for an Abbe number of 7.9, which doesn't count, since the crystal absorbs at or near those wavelengths.", "Sunlight (AM1.5G) offers 12.5 mA/cm² above the band gap of 2.10 eV, of which a film 500 nm thick on a mirror, with no reflection at its front, absorbs 3.4 by direct transitions. With only the radiative loss of a perfect absorber with that gap, a film's efficiency would be 5.5%."]}, "run_times": {"this_property": ["HSE06 single point (6 atoms, 32 k-points): 12 s on 16 vCPUs (Intel Xeon).", "r²SCAN+rVV10 single point with independent-particle optics, 2 runs (6 atoms, 64 k-points): 41 s (1 k-point for the optics, 16 empty bands) and 3.0 min (49 empty bands, k·p interpolation between the k-points) on 4 vCPUs (Intel Xeon).", "Together these used 18 vCPU-minutes."]}}